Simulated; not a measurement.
{"formula": "C13H14AgF3N2O5S", "space_group": "P-1", "property": "Bader charges", "method": {"name": "r²SCAN+rVV10, with Bader's analysis of the density", "program": "our DFT code", "known_error": "In our tests on over 100 crystals, our DFT code's and VASP's mean charges of an element differed by 0.01 e in the median, and by about 0.3 e at most, in perchlorates, where our DFT code's match a calculation with all the electrons."}, "notes": ["Sites are numbered by element in the order of the structure's list, and are given only where an element's atoms differ by 0.05 e or more.", "A Bader charge is not an oxidation state: in a salt it's usually smaller, and in an alloy it also counts how the atoms share the space.", "Our own script averages the atoms' charges, and gives any maximum of the density on a bond between two like atoms of a non-metal or metalloid to those atoms.", "The remaining notes are on the crystal's structure and ground state.", "r²SCAN+rVV10 puts Cu's and Ag's filled d levels too high, so such a compound's gap is typically 0.6 to 1.1 eV too narrow, and can close."], "values": {"mean_charges_e": {"Ag": 0.62, "C": 0.45, "O": -1.3, "N": -1.31, "H": 0.08, "S": 3.52, "F": -0.68}, "charges_of_unlike_sites_e": {"C1": 0.0, "C2": 0.51, "C3": 1.13, "C4": 0.41, "C5": -0.02, "C6": 0.0, "C7": 0.44, "C8": 1.16, "C9": 0.0, "C10": -0.01, "C11": 1.77, "C12": -0.01, "C13": 0.5, "O1": -1.16, "O2": -1.4, "O3": -1.16, "O4": -1.4, "O5": -1.4, "H1": 0.1, "H2": 0.07, "H3": 0.06, "H4": 0.11, "H5": 0.09, "H6": 0.05, "H7": 0.08, "H8": 0.12, "H9": 0.08, "H10": 0.05, "H11": 0.09, "H12": 0.07, "H13": 0.08, "H14": 0.13}, "mean_basin_volumes_Å3": {"Ag": 21.2, "C": 9.3, "O": 16.2, "N": 12.1, "H": 6.3, "S": 4.8, "F": 15.3}}, "structure": {"cell": {"a": 7.048, "b": 10.819, "c": 11.719, "alpha": 70.52, "beta": 75.88, "gamma": 72.03}, "sites": [["Ag", "2i", 0.1761, 0.0204, 0.4018], ["C", "2i", 0.037, 0.7322, 0.9491], ["C", "2i", 0.0474, 0.1629, 0.1441], ["C", "2i", 0.0478, 0.7012, 0.7252], ["C", "2i", 0.113, 0.5749, 0.5821], ["C", "2i", 0.1342, 0.608, 0.9259], ["C", "2i", 0.1397, 0.5902, 0.8133], ["C", "2i", 0.2499, 0.1036, 0.722], ["C", "2i", 0.3571, 0.9213, 0.6331], ["C", "2i", 0.4289, 0.333, 0.3807], ["C", "2i", 0.4279, 0.2922, 0.2803], ["C", "2i", 0.4386, 0.7945, 0.0769], ["C", "2i", 0.4667, 0.8368, 0.727], ["C", "2i", 0.4599, 0.7571, 0.5302], ["O", "2i", 0.0383, 0.7009, 0.6127], ["O", "2i", 0.1929, 0.6515, 0.2251], ["O", "2i", 0.2453, 0.047, 0.6286], ["O", "2i", 0.2224, 0.8466, 0.2755], ["O", "2i", 0.4996, 0.6421, 0.2946], ["N", "2i", 0.0413, 0.1777, 0.2543], ["N", "2i", 0.3535, 0.8815, 0.5373], ["H", "2i", 0.029, 0.7469, 0.0373], ["H", "2i", 0.0318, 0.5008, 0.6448], ["H", "2i", 0.0835, 0.5991, 0.4892], ["H", "2i", 0.1224, 0.0627, 0.1338], ["H", "2i", 0.1592, 0.2071, 0.6979], ["H", "2i", 0.183, 0.0484, 0.8114], ["H", "2i", 0.2059, 0.5245, 0.996], ["H", "2i", 0.2173, 0.495, 0.7929], ["H", "2i", 0.2746, 0.5357, 0.585], ["H", "2i", 0.405, 0.1018, 0.7239], ["H", "2i", 0.35, 0.4338, 0.3874], ["H", "2i", 0.3453, 0.3615, 0.2075], ["H", "2i", 0.4645, 0.8704, 0.8044], ["H", "2i", 0.4522, 0.7305, 0.4504], ["S", "2i", 0.3249, 0.725, 0.2365], ["F", "2i", 0.2971, 0.8854, 0.0118], ["F", "2i", 0.4226, 0.1426, 0.9269], ["F", "2i", 0.4715, 0.303, 0.9796]], "relaxed_in": "r²SCAN+rVV10", "starting_structure": "a measured one from the Crystallography Open Database"}, "ground_state": {"method": "r²SCAN+rVV10", "program": "our DFT code", "energy_above_hull_meV_per_atom": 297, "magnetic_order": "none"}, "notes_on_the_results": {"notes": ["The basins leave out 2% of the cell, where the density is under 0.001 electrons per bohr³.", "The remaining notes are on the crystal's structure and ground state.", "Its volume ends 6% smaller than in the measured structure from which it began. The calculation leaves out thermal and zero-point expansion."]}, "run_times": {"this_property": ["Our DFT code, r²SCAN+rVV10 single point with Bader charges (78 atoms, 60 k-points): 79 s on 16 vCPUs (Intel Xeon)."]}}